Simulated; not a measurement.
{"formula": "MgNb2O6", "space_group": "Pbcn", "property": "point defect", "of": {"defect": "Li on Mg's site"}, "method": {"name": "DD-RSH-CAM supercell at one k-point, with the atoms relaxed from where r²SCAN left them after a search in PBEsol, and corrected for its size, with r²SCAN's changes of energy in a larger supercell of 288 atoms", "program": "VASP 6.6.1, with our DFT code for the band gap and the permittivities, and pydefect 0.10.1 for the correction", "known_error": "Four deep acceptors' levels were 0.4 to 1.2 eV deeper than measured; those tests had no larger supercell and no relaxation in the hybrid."}, "notes": ["Charges from +3 to −1 were calculated, in a supercell of 144 atoms whose images lie 11.4 Å apart. There, at one mean-value k-point, away from Γ, VASP relaxed 37 defect structures with PBEsol, and then, with r²SCAN, the best at each charge that the defect held. A relaxation stops, often at its first step in the second functional, once it is predicted to gain under 4 meV more in the first or 8 meV in the second, and that gain is counted. One that runs out of steps may have up to 50 meV left. The size correction (after Kumagai and Oba) uses a static permittivity of 14 to 32 by axis.", "This Li has no valence electron left to give once the defect's charge is −1, so at +3 the further holes are on the host's atoms. Only the nearest neighbours are listed, so longer bonds may be left out.", "The remaining notes are on the crystal's structure and ground state.", "In a wide-gap oxide of Ti, V, Nb, Ta, Mo or W, the gap in r²SCAN is typically 0 to 15% below the measured edge of absorption, by our tests."], "caution": "Some of these results are doubtful; see the notes after them.", "values": {"host_band_gap_eV": 6.53, "stable_charges": null, "transition_levels": [{"charges": "+3/+2", "above_valence_band_eV": null, "below_conduction_band_eV": null}, {"charges": "+2/-1", "above_valence_band_eV": null, "below_conduction_band_eV": null}]}, "structure": {"cell": {"a": 14.218, "b": 5.716, "c": 5.028}, "sites": [["Mg", "4c", 0, 0.1655, 0.25], ["Nb", "8d", 0.1597, 0.3161, 0.748], ["O", "8d", 0.0793, 0.1154, 0.5904], ["O", "8d", 0.0958, 0.3948, 0.0714], ["O", "8d", 0.2444, 0.375, 0.4202]], "relaxed_in": "r²SCAN", "starting_structure": "a measured one from the Crystallography Open Database"}, "ground_state": {"method": "r²SCAN", "program": "our DFT code", "energy_above_hull_meV_per_atom": 0, "magnetic_order": "none"}, "notes_on_the_results": {"notes": ["VASP then relaxed the perfect cell and five of the defect's structures in DD-RSH-CAM, on the same lattice. The perfect cell's atoms moved by up to 0.04 Å, which gained 0.93 eV, and the defect's structures were given the same moves beforehand. The valence-band top is the perfect cell's highest level, moved by r²SCAN's step from its k-point to the true top. The gap of 6.53 eV is DD-RSH-CAM's by our DFT code on r²SCAN's structure, plus the 0.18 eV by which relaxing widened it at the cell's k-point. DD-RSH-CAM's share of exact exchange falls from 100% at short range to 22% at long range, which is the inverse of the crystal's electronic permittivity, and is half way between at 0.3 Å. Where a band edge is made of d levels whose shell isn't full, DD-RSH-CAM's gap can be far too wide: by 1 to 3 eV in the monoxides from MnO to NiO (Liu et al., 2020, J. Phys.: Condens. Matter 32, 015502). In our tests it is 0.7 eV too wide in TiO₂, whose shell is empty, and in LiCoO₂, whose cobalt has no moment, it is 6.5 eV where HSE06 gives 4.2.", "The study in r²SCAN has these doubts. At a charge of +1, but for the move of the valence-band top to HSE06's, holes are bound hardly more deeply than in the perfect crystal, if at all, and may lie on the host. So that charge isn't counted. The charge 0 misses being stable by 0.45 eV. But its hole is taken to move with the valence-band top from r²SCAN to HSE06, which adds 0.74 eV, while those at +1 aren't, in much the same structure. So it may be stable, and its energy and levels aren't settled. Whether a charge more positive than 0 is stable isn't known, since that turns on an energy that this method can't give. The hybrid started only from its structures, so a level beside a charge of +1 isn't settled here either.", "With r²SCAN, VASP also relaxed the states that are stable or nearly so in a larger supercell, of 288 atoms whose images lie 15.2 Å apart, and corrected them likewise. That changed their energies by +0.15 eV at +3, +0.14 eV at +2, +0.04 eV at +1, −0.02 eV at 0 and +0.02 eV at −1. DD-RSH-CAM wasn't run in that cell, and its energies at those charges are given the same changes.", "As the Fermi level rises through the gap, the defect's charge seems to go from +3 to +2, then −1. (+3/+2) isn't settled, and came out 1.86 eV above the valence-band top and 4.68 eV below the conduction-band bottom. (+2/−1) isn't settled, and came out 1.99 eV above the valence-band top and 4.54 eV below the conduction-band bottom. It takes more than one electron at once (negative U), and there the charge +1 lies 0.06 eV higher and 0 lies 0.27 eV higher.", "Counting from the valence-band top, the study from r²SCAN's energies, in HSE06's gap of 5.2 eV, has (+3/+2) at 0.79 eV; (+2/+1) at 1.02 eV; (+1/−1) at 1.08 eV. That puts (+3/+2) 4.41 eV, (+2/+1) 4.18 eV and (+1/−1) 4.12 eV below HSE06's conduction-band bottom. Not all of that study's levels are settled.", "At a charge of −1, it has 6 O at 2.11 to 2.16 Å, where Mg had 6 O at 2.08 to 2.14 Å. At a charge of +2, with one unpaired electron and 91% of the atoms' spin on two O, it has 4 O at 1.92 to 2.23 Å, where Mg had 6 O at 2.08 to 2.14 Å (of which 2 O are now 2.48 Å away), and lies 0.4 Å off the site, and 2 O atoms have moved 0.8 Å off their sites, and two O have formed a bond of 1.30 Å. At a charge of +3, it has 4 O at 1.88 to 2.06 Å, where Mg had 6 O at 2.08 to 2.14 Å (of which 2 O are now 2.81 to 2.88 Å away), and lies 0.9 Å off the site, and one O atom has moved 1.8 Å off its site, and two O have formed a bond of 1.39 Å.", "The defect's own relaxation in DD-RSH-CAM gained 0.29 eV at +3, 0.12 eV at +2, 0.06 eV at +1, 0.11 eV at 0 and 0.02 eV at −1.", "The following capture's numbers are only for information, and aren't settled, since one of its two states isn't counted as stable. At a charge of 0 the defect can capture an electron from the conduction-band bottom, which frees 4.81 eV. The atoms then move, by 2.7 amu^½ Å in mass-weighted distance, and give 1.77 eV to phonons, so the emission peaks at 3.04 eV. Of that relaxation, 0.28 eV is the correction for the cell's size, mostly for the ions' polarisation beyond it. The motion and its forces are only those within the cell. By the forces that set off that motion, the phonons' mean energy is 68 meV, and so the Huang–Rhys factor is 26. That makes the band 0.82 eV wide at half its height in the cold, and 0.88 eV at 300 K. The two states' parabolas cross 1.3 eV up, which is the classical barrier to capture without light. Any error in DD-RSH-CAM's gap passes into these energies. This capture is at the level (0/−1), 1.72 eV above the valence-band top and 4.81 eV below the conduction-band bottom. That isn't among the levels above, since the state at a charge of 0 misses being stable by 0.27 eV where it comes nearest. In that state, with one unpaired electron and 80% of the atoms' spin on one O, it has 6 O at 2.03 to 2.17 Å, where Mg had 6 O at 2.08 to 2.14 Å."]}, "run_times": {"this_property": ["Our DFT code, r²SCAN DFPT permittivity and Born charges with their ground state (36 atoms, 24 k-points, further k-points of its own for the field's response): 18 s on 16 vCPUs (AMD EPYC).", "Our DFT code, RPA@r²SCAN dielectric matrix at one q-point with its ground state (36 atoms, 2 k-points, 1,705 empty bands, 150 eV screening cutoff): 54 s on 16 vCPUs (AMD EPYC).", "Our DFT code, DD-RSH-CAM single point (36 atoms, 18 k-points): 98 s on 16 vCPUs (AMD EPYC).", "Our DFT code, DD-RSH-CAM's screened stand-in single point with band energies (36 atoms, 18 k-points, bands at 6 k-points): 3.8 min on 16 vCPUs (AMD EPYC).", "Our DFT code, r²SCAN single point (36 atoms, 24 k-points): 10 s on 4 vCPUs (AMD EPYC 9R45).", "Our DFT code, HSE06 single point with band energies (36 atoms, 18 k-points, bands at 6 k-points): 3.7 min on 16 vCPUs (AMD EPYC).", "Our DFT code, r²SCAN single point with band energies (36 atoms, 50 k-points, bands at 4 k-points): 7 s on 16 vCPUs (AMD EPYC).", "Our DFT code, r²SCAN DFPT Γ-point phonons, permittivity and Born charges with their ground state (36 atoms, 24 k-points, further k-points of its own for the field's response): 1.8 min on 16 vCPUs (Intel Xeon).", "pydefect, finite-size charge corrections, 53 runs: 2 to 6 s each on 4 vCPUs, summing to 2.6 min.", "Its runs, timed or not, include those on the perfect crystal, and the semilocal search for the defect's structures."]}}